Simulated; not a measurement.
{"formula": "Ni7AlSi2", "space_group": "I4/mmm", "property": "electric field gradients and quadrupole couplings", "method": {"name": "r²SCAN", "program": "our DFT code", "known_error": "In our tests on 74 crystals, 83 quadrupole couplings of various elements lay typically 10% from the measured ones, and within 25% four times in five, though small ones can be far off."}, "notes": ["The gradients are for atoms at rest. Vzz is the tensor's principal value of largest size. A coupling is the size of eQVzz/h, for the isotope's tabulated quadrupole moment Q (Stone, IAEA, INDC(NDS)-0833, 2021). A site's number counts its element's sites in the structure's order."], "caution": "Some of these results are doubtful; see the notes after them.", "values": {"sites": {"Ni1": {"Vzz_1e21_V_per_m2": -1.71, "asymmetry": 0.0, "isotope": "61Ni", "quadrupole_coupling_size_MHz": 6.69, "highest_NQR_line_MHz": 3.34}, "Ni2": {"Vzz_1e21_V_per_m2": -0.56, "asymmetry": 0.0, "isotope": "61Ni", "quadrupole_coupling_size_MHz": 2.18, "highest_NQR_line_MHz": 1.09}, "Ni3": {"Vzz_1e21_V_per_m2": -1.42, "asymmetry": 0.56, "isotope": "61Ni", "quadrupole_coupling_size_MHz": 5.57, "highest_NQR_line_MHz": 2.93}, "Al": {"Vzz_1e21_V_per_m2": -0.5, "asymmetry": 0.0, "Vzz_axis": "along c", "isotope": "27Al", "quadrupole_coupling_size_MHz": 1.77, "highest_NQR_line_MHz": 0.531}, "Si": {"Vzz_1e21_V_per_m2": 0.39, "asymmetry": 0.0}}}, "structure": {"cell": {"a": 3.656, "c": 17.44}, "sites": [["Ni", "2a", 0, 0, 0], ["Ni", "4d", 0, 0.5, 0.25], ["Ni", "8g", 0, 0.5, 0.0972], ["Al", "2b", 0, 0, 0.5], ["Si", "4e", 0, 0, 0.1716]], "relaxed_in": "r²SCAN", "starting_structure": "a calculated one from the Alexandria database"}, "ground_state": {"method": "r²SCAN", "program": "our DFT code", "energy_above_hull_meV_per_atom": 85, "magnetic_order": "none"}, "notes_on_the_results": {"notes": ["By Löwdin's projections, Al's p orbital along the axis of Vzz holds 0.90 electrons, and the two across it 0.85 each on average. These counts move charge from anions to cations, so they compare only between sites with like neighbours, and to about 0.03 electron. In our tests an imbalance of under 0.2 electron followed the gradient poorly.", "The gradient at Ni1, Ni2 and Ni3 is less sure than the known error says. In our repeats of gradients over 0.3 × 10²¹ V/m² that passed our other checks, our DFT code's and VASP's sizes differed by over a quarter at 17 of 48 sites of Ni and 12 of 44 of Ir, against 4% of all others.", "At Ni1, Ni2, Ni3 and Si, a coarser mesh of k-points may change the gradient by up to a quarter, or by 0.04 × 10²¹ V/m² where it is small."]}, "run_times": {"this_property": ["Our DFT code, r²SCAN single point with electric field gradients (10 atoms, 3,456 k-points): 23 s on 16 vCPUs (AMD EPYC).", "Our DFT code, r²SCAN single point with electric field gradients (10 atoms, 1,600 k-points): 29 s on 4 vCPUs (AMD EPYC).", "Our DFT code, r²SCAN single point (10 atoms, 800 k-points): 29 s on 4 vCPUs (AMD EPYC).", "Together these used 10 vCPU-minutes."]}}